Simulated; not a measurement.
{"formula": "SrMgIn", "space_group": "C2/m", "property": "Bader charges", "method": {"name": "r²SCAN, with Bader's analysis of the density", "program": "our DFT code", "known_error": "In our tests on over 100 crystals, our DFT code's and VASP's mean charges of an element differed by 0.01 e in the median, and by about 0.3 e at most, in perchlorates, where our DFT code's match a calculation with all the electrons."}, "notes": ["A Bader charge is not an oxidation state: in a salt it's usually smaller, and in an alloy it also counts how the atoms share the space.", "Our own script averages the atoms' charges, and gives any maximum of the density on a bond between two like atoms of a non-metal or metalloid to those atoms.", "Electrons between the atoms, as in an electride, count as an atom's unless the density has a maximum there."], "caution": "The crystal's structure or ground state is in some doubt; see the notes after the results.", "values": {"mean_charges_e": {"Sr": 1.3, "Mg": 0.67, "In": -1.97}, "mean_basin_volumes_Å3": {"Sr": 23.0, "Mg": 19.4, "In": 50.4}}, "structure": {"cell": {"a": 11.975, "b": 5.058, "c": 8.227, "beta": 131.91}, "sites": [["Sr", "4i", 0.0507, 0, 0.3031], ["Mg", "4i", 0.3281, 0, 0.9043], ["In", "4i", 0.3402, 0, 0.294]], "relaxed_in": "r²SCAN", "starting_structure": "a calculated one from the Alexandria database"}, "ground_state": {"method": "r²SCAN", "program": "our DFT code", "energy_above_hull_meV_per_atom": 39, "magnetic_order": "none"}, "notes_on_the_results": {"notes": ["The remaining notes are on the crystal's structure and ground state.", "The crystal lies 39 meV per atom above another structure of this formula, one built by analogy with a form of SrMgPt, in space group P4/nmm."]}, "run_times": {"this_property": ["Our DFT code, r²SCAN single point with Bader charges (6 atoms, 500 k-points): 44 s on 4 vCPUs (Intel Xeon)."]}}